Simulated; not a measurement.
{"formula": "LaRhO3", "space_group": "Pnma", "property": "the band gap in LAK, TASK, mTASK or HLE17, semilocal stand-ins for a hybrid", "method": {"name": "a meta-GGA made for gaps, starting from the crystal as relaxed in r²SCAN", "program": "VASP 6.6.1", "settings": {"functional": "TASK"}, "run_in": "TASK", "in_general": "Each meta-GGA is self-consistent on the ground state's structure and magnetic order, without spin–orbit coupling. Against measured gaps, our mean signed errors for s–p semiconductors and for insulators over 4.5 eV were: TASK +0.1 and −0.5 eV, mTASK +0.4 and +0.5, LAK −0.2 and −2.4, HLE17 −0.3 and −1.7, and r²SCAN −0.6 and −2.5. All were low for oxides with empty d shells, and TASK averaged −0.7 in oxides and fluorides. VASP gives the levels, and our own scripts find the band edges. Any check in GPAW calls Libxc through a wrapper of our own for LAK and HLE17, and makes some of its PAW files afresh."}, "structure": {"cell": {"a": 5.751, "b": 7.904, "c": 5.516}, "sites": [["La", "4c", 0.0616, 0.25, 0.4843], ["Rh", "4a", 0, 0, 0], ["O", "4c", 0.4759, 0.25, 0.5966], ["O", "8d", 0.2004, 0.5493, 0.6951]], "relaxed_in": "r²SCAN", "starting_structure": "a measured one from the Crystallography Open Database"}, "values": {"band_gap_in_TASK_in_eV": 0.79, "excess_of_the_least_direct_gap_over_the_band_gap_in_TASK_in_eV": 0}, "notes_on_the_results": {"notes": ["Band gap in TASK, by VASP, on the structure that r²SCAN gave: 0.79 eV, direct, at Γ.", "Band gap in r²SCAN itself, by our DFT code in the ground state: 0.84 eV, direct, at Γ."]}, "run_times": {"this_calculation": ["VASP, TASK ground state and band-edge search (20 atoms, 72 k-points): 24 min on 16 vCPUs (AMD EPYC)."]}}